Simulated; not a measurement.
{"formula": "NbMnCo4", "space_group": "F-43m", "property": "orbital make-up of the electronic states", "method": {"name": "r²SCAN, with Löwdin's projections of the states", "program": "our DFT code", "known_error": "In our tests on 61 crystals, our DFT code and VASP agreed within 0.05 eV on a centre and 1 point on a share nine times in ten, but another choice of orbitals often changes a share by 10 to 60% of itself, and typically moves a centre by 0.1 eV, or by 0.3 for an early metal's d and 0.7 for a metal's p."}, "notes": ["Our DFT code projects the states on free atoms' orbitals, made orthogonal by Löwdin's method, and our own script averages over energy, so counts and shares are approximate.", "A shell's centre is the mean energy of the middle 80% of its filled states, over all its element's atoms, and its marks are the means around their 10% and 90% points. Its count includes its share of the bonds, so a formally empty shell has one too.", "Energies are from the Fermi level, and states are counted down to −12 eV, or −17 for Nb 4d. A shell may have gaps between its marks, so its centre is a mean and needn't be a level. Weight in a distant band can pull a mark far out, and the centre too.", "Densities of states are of both spins, and are converged to about 5%, except beside narrow peaks and in dips. Those at the Fermi level are averaged over about 0.1 eV, so beside a steep edge they take in its tail.", "The rest of the states lies in shells that aren't named, such as most elements' outer s, or in no orbital, as between the atoms. Most metals' empty p shells aren't projected on, so their neighbours' counts and shares take in part of that weight.", "The remaining notes are on the crystal's structure and ground state.", "r²SCAN puts the magnetic metals Cr, Fe and Co too low in energy beside many of their compounds, so one that has been made can seem unstable, most of all where that element is among its competing phases.", "r²SCAN can give a metal moments that are too large, or that the real one lacks, and can choose the wrong order."], "values": {"filled_shells": {"Nb 4d": {"electrons_per_atom": 4.5, "centre_eV": -2.92, "lower_mark_eV": -5.2, "upper_mark_eV": -0.7}, "Mn 3d": {"electrons_per_atom": 5.6, "centre_eV": -2.74, "lower_mark_eV": -4.5, "upper_mark_eV": -1.3}, "Co 3d": {"electrons_per_atom": 7.8, "centre_eV": -2.81, "lower_mark_eV": -4.7, "upper_mark_eV": -0.9}}, "states_at_the_fermi_level_per_eV_per_atom": 0.86, "mean_states_per_eV_per_atom_in_ranges_from_the_fermi_level": {"−1.5 to 0 eV": 0.78, "−0.3 to 0 eV": 1.14, "0 to 0.3 eV": 0.6, "0 to 1.5 eV": 1.05}, "shares_at_the_fermi_level_percent": {"Co 3d": 64, "Nb 4d": 16, "Mn 3d": 7, "the rest": 14}, "states_at_the_fermi_level_per_eV_per_atom_of_its_element": {"Nb 4d": 0.84, "Mn 3d": 0.34, "Co 3d": 0.82}}, "structure": {"cell": {"a": 6.674}, "sites": [["Nb", "4a", 0, 0, 0], ["Mn", "4c", 0.25, 0.25, 0.25], ["Co", "16e", 0.6244, 0.6244, 0.6244]], "relaxed_in": "r²SCAN", "starting_structure": "a calculated one from the Open Quantum Materials Database"}, "ground_state": {"method": "r²SCAN", "program": "our DFT code", "energy_above_hull_meV_per_atom": 21, "magnetic_order": "ferrimagnetic"}, "notes_on_the_results": {"notes": ["Within 1.5 eV of the Fermi level the density of states, per eV and atom and averaged over about 0.1 eV, is highest (1.52) at the lower end of that range. Within 1.5 eV of the Fermi level it is lowest (0.42) at −0.80 eV."]}, "run_times": {"this_property": ["Our DFT code, r²SCAN single point with density of states (6 atoms, 9×9×9 k-mesh, 17×17×17 k-mesh for the density of states, spin-polarised): 68 s on 4 vCPUs (AMD EPYC)."]}}